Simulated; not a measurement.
{"material": "Ti₃SiC₂ on AlSb(001)", "family": "semiconductors under one contact", "design": {"semiconductor": "AlSb", "face": "(001)", "contact": "Ti3SiC2"}, "name": "Ti₃SiC₂ on AlSb(001)", "semiconductor": "AlSb", "semiconductor_face": "(001)", "contact": "Ti3SiC2", "contact_structure": "MAX phase", "contact_space_group": "P6_3/mmc", "spin": "none, so any magnetic order is left out", "terminating_element": null, "segregated_element": null, "method": "Periodic cells of alternating semiconductor and contact, each with two interfaces and its own orientation of the contact, which takes the strain. The learned potential PET-MAD chose each cell's endings and arrangement. Our DFT code then relaxed all but the semiconductor's middle in r²SCAN (PAW, 480 eV). A barrier joins r²SCAN's Fermi level to the bulk's HSE06 band edges through the electrostatic potential in that middle, with spin–orbit coupling in the valence edge. It and the interface energy are means of the cell's two interfaces. The interface energy is against the bulk semiconductor and the strained contact, whose strain energy is the learned potential's, at the chemical potentials given, which are in the middle of any range that is left free, and against the pure element for any added atoms. That with no reservoir has each cell at the potentials that favour it least, of those that the two crystals allow. A relaxation has settled once its forces are under 0.12 eV/Å and the next step promises under 0.03 eV, or once they are under 0.35 eV/Å and two steps have gained under 0.03 eV.", "check_against_measurements": {"summary": "The calculated electron barriers were compared with 84 published values, for cleanly laid metals and a few silicides on 16 semiconductors, and their difference between two semiconductors under one contact was 0.42 eV off (root mean square), or 0.38 eV without two partly finished cases. Diamond, SiC, GaN and ZnO were then set aside, as their barriers had been 0.6 to 1.2 eV off in separate checks of changing the contact, and on the other eleven it was 0.30 eV off, against 0.58 eV for predicting none, with barriers that were 0.16 eV too low on average, and nearly 0.4 eV on ZnS, ZnTe and CdTe. The difference between two contacts on one III–V crystal was worse than predicting none, and so was that between two nitrides or other such compounds on Si or Ge. On Ge, counting a later comparison, six of the seven contacts that were calculated under 0.35 eV measure 0.49 to 0.60. The ordered alloys, InAs, GaSb, AlSb, AlP, BP, BAs, BeTe, CdSe, the polar faces of CdS, compound contacts on any of these but Si and Ge, hole barriers, interface energies and the effect of changing the face are unchecked.", "properties": {"electron barrier": {"bar": "missed, with an error in a change of 0.42 eV, against a bar of 0.40 and 1.50 for predicting no change, once two partly finished cases are counted", "least_change_taken_as_resolved": "0.45 eV"}}, "failed": {"a barrier's change between two contacts on one III–V crystal": "an error in a change of 0.22 eV, against a bar of 0.40 and 0.17 for predicting no change", "a barrier's change between two nitrides or other such compounds on Si or Ge": "an error in a change of 0.36 eV, against a bar of 0.40 and 0.26 for predicting no change"}}, "notes": ["every interface is clean and at 0 K; the search lets the outer 3 to 4 Å of each crystal mix, which for a reactive metal can take up most or all of the contact, as that may be only 11 Å thick", "the search is short and can miss the lowest arrangement, and the barriers have no image lowering or band bending", "the k-mesh is shifted to leave out the zone's centre, so states at a band's very edge aren't sampled; a negative barrier means that the Fermi level lies in the band, and its size is rough", "VASP supplied the band edges' small steps from the k-mesh to the true extrema, and the spin–orbit shift"], "caution": "Some of these results are doubtful; see the notes after them.", "electron_barrier_eV": 0.9, "hole_barrier_eV": 0.67, "hse06_band_gap_eV": 1.57, "interface_energy_J_per_m2": -0.34, "interface_energy_with_no_reservoir_J_per_m2": 1.65, "values_are": "means over the cells", "cells_without_a_result": 0, "barrier_standard_error_eV": 0.1, "barrier_standard_error_is": "from the 0.14 eV by which such a contact's cells usually scatter", "chemical_potentials_against_the_elements_eV": {"Al": -0.27, "Sb": -0.27, "Ti": -0.65, "Si": -1.95, "C": -0.97}, "cells": [{"contact_face": "(0001)", "contact_strains_percent": [0.8, -3.0], "area_angstrom2": 95.5, "formula": "C48Al47Sb46Si12Ti72", "electron_barrier_eV": 0.96, "hole_barrier_eV": 0.61, "interface_energy_J_per_m2": -0.41, "rough_electron_barriers_at_the_semiconductors_upper_and_lower_faces_from_the_field_in_its_middle_eV": [0.88, 1.03], "k_mesh": [4, 2, 1], "largest_force_eV_per_angstrom": 0.031, "relaxation_settled": true, "thickest_mixed_layer_angstrom": 0.0, "contact_atoms": 132, "contact_atoms_over_3.6_angstrom_from_the_semiconductors": 103, "structure_from_the_learned_potential": {"lattice_angstrom": [[4.37, 4.37, 0.0], [-13.11, 8.74, 0.0], [3.138, -3.687, 43.466]], "species": ["Ti", "Ti", "Ti", "Ti", "Ti", "Ti", "Ti", "Ti", "Ti", "Ti", "Ti", "Ti", "C", "C", "C", "C", "C", "C", "C", "C", "C", "C", "C", "C", "Ti", "Ti", "Ti", "Ti", "Ti", "Ti", "Ti", "Ti", "Ti", "Ti", "Ti", "Ti", "Sb", "Sb", "Sb", "Sb", "Al", "Al", "Sb", "Sb", "Al", "Al", "Al", "Al", "Sb", "Sb", "Sb", "Sb", "Sb", "Al", "Al", "Al", "Al", "Al", "Sb", "Sb", "Sb", "Sb", "Sb", "Al", "Al", "Al", "Al", "Al", "Sb", "Sb", "Sb", "Sb", "Sb", "Al", "Al", "Al", "Al", "Al", "Sb", "Sb", "Sb", "Sb", "Sb", "Al", "Al", "Al", "Al", "Al", "Sb", "Sb", "Sb", "Sb", "Sb", "Al", "Al", "Al", "Al", "Al", "Sb", "Sb", "Sb", "Sb", "Sb", "Al", "Al", "Al", "Al", "Al", "Sb", "Sb", "Sb", "Sb", "Sb", "Al", "Al", "Al", "Al", "Al", "Sb", "Sb", "Sb", "Al", "Sb", "Sb", "Al", "Al", "Al", "Al", "Al", "Ti", "Ti", "Ti", "Ti", "Ti", "Ti", "Ti", "Ti", "Ti", "Ti", "Ti", "Ti", "C", "C", "C", "C", "C", "C", "C", "C", "C", "C", "C", "C", "Ti", "Ti", "Ti", "Ti", "Ti", "Ti", "Ti", "Ti", "Ti", "Ti", "Ti", "Ti", "C", "C", "C", "C", "C", "C", "C", "C", "C", "C", "C", "C", "Ti", "Ti", "Ti", "Ti", "Ti", "Ti", "Ti", "Ti", "Ti", "Ti", "Ti", "Ti", "Si", "Si", "Si", "Si", "Si", "Si", "Si", "Si", "Si", "Si", "Si", "Si", "Ti", "Ti", "Ti", "Ti", "Ti", "Ti", "Ti", "Ti", "Ti", "Ti", "Ti", "Ti", "C", "C", "C", "C", "C", "C", "C", "C", "C", "C", "C", "C"], "cartesian_positions_angstrom": [[-1.439, 2.361, -17.703], [0.751, 4.561, -17.701], [1.485, 1.616, -17.692], [3.673, 3.815, -17.69], [-8.717, 9.64, -17.655], [-2.156, 5.294, -17.657], [-4.34, 3.102, -17.647], [-5.794, 8.93, -17.618], [-2.874, 8.204, -17.619], [-5.058, 6.011, -17.618], [-10.896, 7.476, -17.641], [-7.98, 6.749, -17.614], [-0.225, 1.123, -16.441], [-0.942, 4.061, -16.406], [1.974, 3.337, -16.42], [-8.239, 11.338, -16.374], [1.247, 6.238, -16.364], [-10.442, 9.165, -16.359], [-1.64, 6.988, -16.334], [-4.583, 7.703, -16.307], [-5.293, 10.644, -16.306], [-3.826, 4.795, -16.309], [-6.752, 5.528, -16.288], [-7.506, 8.457, -16.263], [0.271, 2.827, -15.401], [-9.96, 10.845, -15.302], [2.45, 5.014, -15.31], [-7.012, 10.177, -15.272], [-2.609, 3.564, -15.272], [-6.266, 7.198, -15.239], [-4.062, 9.381, -15.222], [-0.453, 5.728, -15.245], [-3.303, 6.509, -15.214], [-9.233, 7.999, -15.212], [-5.505, 4.296, -15.187], [-12.162, 8.675, -15.198], [0.796, 4.202, -13.05], [-8.514, 10.92, -12.991], [-0.322, 1.434, -12.999], [-4.833, 6.266, -12.953], [-2.686, 8.205, -12.913], [-2.074, 5.161, -12.926], [-4.146, 2.943, -12.914], [-8.762, 6.499, -12.868], [-10.678, 9.156, -12.836], [-6.531, 10.806, -11.25], [-6.741, 6.545, -11.146], [-2.156, 2.019, -11.056], [-2.053, 4.528, -10.192], [-2.288, 8.493, -10.13], [-10.915, 8.821, -10.105], [2.196, 4.007, -9.977], [-6.562, 8.707, -9.737], [-4.337, 4.362, -8.701], [-0.022, 0.076, -8.522], [0.07, 4.44, -8.495], [-8.838, 8.781, -8.416], [-4.299, 8.685, -8.383], [-0.013, 2.24, -6.953], [-8.742, 6.557, -6.931], [-8.733, 10.993, -6.943], [0.014, 6.631, -6.989], [-4.374, 6.455, -6.966], [-6.555, 10.925, -5.408], [-2.185, 6.555, -5.408], [-6.555, 6.555, -5.408], [2.185, 2.185, -5.408], [-2.185, 2.185, -5.408], [-10.925, 8.74, -3.863], [-6.555, 4.37, -3.863], [-6.555, 8.74, -3.863], [2.185, 4.37, -3.863], [-2.185, 4.37, -3.863], [-4.37, 8.74, -2.318], [0.0, 4.37, -2.318], [-4.37, 4.37, -2.318], [-8.74, 8.74, -2.318], [-8.74, 13.11, -2.318], [-8.74, 6.555, -0.772], [0.0, 6.555, -0.772], [-4.37, 6.555, -0.772], [-8.74, 10.925, -0.772], [0.0, 2.185, -0.772], [-2.185, 6.555, 0.772], [2.185, 2.185, 0.772], [-2.185, 2.185, 0.772], [-6.555, 6.555, 0.772], [-6.555, 10.925, 0.772], [-6.555, 4.37, 2.318], [2.185, 4.37, 2.318], [-2.185, 4.37, 2.318], [-6.555, 8.74, 2.318], [-10.925, 8.74, 2.318], [0.0, 4.37, 3.863], [-8.74, 8.74, 3.863], [-8.74, 13.11, 3.863], [-4.37, 4.37, 3.863], [-4.37, 8.74, 3.863], [0.0, 6.555, 5.408], [-8.74, 10.925, 5.408], [0.0, 2.185, 5.408], [-4.37, 6.555, 5.408], [-8.74, 6.555, 5.408], [2.231, 2.148, 6.946], [-6.518, 6.605, 6.948], [-6.585, 10.895, 6.935], [-2.228, 2.225, 6.945], [-2.201, 6.504, 6.996], [2.169, 4.378, 8.408], [-10.874, 8.679, 8.471], [-2.248, 8.773, 8.455], [-6.501, 8.77, 8.554], [-2.174, 4.326, 8.646], [0.022, 0.619, 9.794], [0.112, 3.434, 9.939], [-8.692, 8.12, 9.979], [-4.332, 9.585, 9.986], [-4.502, 4.354, 10.043], [-5.328, 6.102, 12.077], [3.09, 3.62, 12.075], [-0.911, 7.088, 12.092], [0.844, 1.675, 12.146], [-6.877, 11.694, 12.161], [-1.964, 2.544, 12.19], [-9.028, 9.478, 12.206], [-3.498, 8.26, 12.243], [-6.214, 8.849, 12.276], [-8.411, 6.642, 12.278], [0.262, 4.514, 12.265], [-6.062, 4.289, 14.447], [-12.599, 8.61, 14.448], [-10.431, 10.782, 14.449], [1.98, 4.968, 14.455], [-6.784, 7.187, 14.496], [-3.861, 6.497, 14.502], [-0.232, 2.796, 14.491], [-3.178, 3.506, 14.494], [-7.476, 10.06, 14.506], [-9.66, 7.879, 14.51], [-0.935, 5.704, 14.531], [-4.58, 9.392, 14.549], [-8.727, 11.293, 15.556], [-4.363, 4.768, 15.56], [-10.914, 9.105, 15.57], [-0.71, 1.086, 15.566], [0.745, 6.201, 15.572], [1.48, 3.281, 15.572], [-2.161, 6.95, 15.582], [-1.467, 4.01, 15.584], [-5.068, 7.661, 15.602], [-7.247, 5.489, 15.61], [-7.982, 8.385, 15.624], [-5.809, 10.582, 15.631], [3.167, 3.772, 16.871], [0.984, 1.589, 16.874], [-2.661, 5.238, 16.882], [-9.214, 9.608, 16.886], [-5.563, 5.967, 16.894], [-1.931, 2.315, 16.879], [-7.032, 11.794, 16.891], [-0.476, 7.432, 16.886], [0.26, 4.501, 16.885], [-3.369, 8.157, 16.905], [-6.289, 8.874, 16.913], [-8.47, 6.698, 16.916], [-6.048, 4.267, 18.198], [-3.14, 3.536, 18.183], [-3.863, 6.452, 18.197], [-0.955, 5.722, 18.183], [1.953, 4.992, 18.181], [-12.619, 8.639, 18.185], [-9.701, 7.912, 18.198], [-0.232, 2.807, 18.18], [-10.432, 10.823, 18.183], [-7.516, 10.096, 18.198], [-4.592, 9.366, 18.21], [-6.777, 7.18, 18.21], [-7.266, 5.484, 19.322], [-4.351, 4.756, 19.307], [-5.08, 7.669, 19.32], [-2.166, 6.939, 19.307], [0.738, 6.216, 19.298], [-0.727, 1.121, 19.299], [-10.925, 9.135, 19.303], [-1.447, 4.03, 19.298], [1.459, 3.305, 19.3], [-8.74, 11.32, 19.303], [-5.82, 10.589, 19.315], [-8.004, 8.404, 19.315], [-3.384, 8.147, 21.356], [-0.485, 7.439, 21.362], [-5.568, 5.964, 21.356], [-2.669, 5.255, 21.362], [0.22, 4.55, 21.359], [3.125, 3.826, 21.349], [-7.066, 11.831, 21.342], [-1.965, 2.364, 21.359], [0.941, 1.64, 21.35], [-9.253, 9.642, 21.342], [-6.317, 8.893, 21.346], [-8.504, 6.711, 21.346], [-7.27, 5.474, 23.381], [-4.354, 4.753, 23.418], [-5.083, 7.659, 23.384], [-2.171, 6.938, 23.417], [0.734, 6.224, 23.426], [-0.733, 1.134, 23.403], [-10.931, 9.14, 23.375], [-1.451, 4.04, 23.424], [1.453, 3.319, 23.401], [-8.745, 11.326, 23.374], [-5.823, 10.583, 23.362], [-8.009, 8.396, 23.365], [-6.054, 4.261, 24.524], [-3.14, 3.542, 24.547], [-3.87, 6.447, 24.525], [-0.957, 5.73, 24.548], [1.952, 5.004, 24.533], [-12.623, 8.648, 24.497], [-9.707, 7.908, 24.472], [-0.234, 2.822, 24.53], [-10.437, 10.835, 24.497], [-7.522, 10.091, 24.47], [-4.601, 9.355, 24.483], [-6.785, 7.169, 24.483]]}, "structure_relaxed_in_r2scan": {"lattice_angstrom": [[4.37, 4.37, 0.0], [-13.11, 8.74, 0.0], [3.166, -3.674, 43.493]], "species": ["Ti", "Ti", "Ti", "Ti", "Ti", "Ti", "Ti", "Ti", "Ti", "Ti", "Ti", "Ti", "C", "C", "C", "C", "C", "C", "C", "C", "C", "C", "C", "C", "Ti", "Ti", "Ti", "Ti", "Ti", "Ti", "Ti", "Ti", "Ti", "Ti", "Ti", "Ti", "Sb", "Sb", "Sb", "Sb", "Al", "Al", "Sb", "Sb", "Al", "Al", "Al", "Al", "Sb", "Sb", "Sb", "Sb", "Sb", "Al", "Al", "Al", "Al", "Al", "Sb", "Sb", "Sb", "Sb", "Sb", "Al", "Al", "Al", "Al", "Al", "Sb", "Sb", "Sb", "Sb", "Sb", "Al", "Al", "Al", "Al", "Al", "Sb", "Sb", "Sb", "Sb", "Sb", "Al", "Al", "Al", "Al", "Al", "Sb", "Sb", "Sb", "Sb", "Sb", "Al", "Al", "Al", "Al", "Al", "Sb", "Sb", "Sb", "Sb", "Sb", "Al", "Al", "Al", "Al", "Al", "Sb", "Sb", "Sb", "Sb", "Sb", "Al", "Al", "Al", "Al", "Al", "Sb", "Sb", "Sb", "Al", "Sb", "Sb", "Al", "Al", "Al", "Al", "Al", "Ti", "Ti", "Ti", "Ti", "Ti", "Ti", "Ti", "Ti", "Ti", "Ti", "Ti", "Ti", "C", "C", "C", "C", "C", "C", "C", "C", "C", "C", "C", "C", "Ti", "Ti", "Ti", "Ti", "Ti", "Ti", "Ti", "Ti", "Ti", "Ti", "Ti", "Ti", "C", "C", "C", "C", "C", "C", "C", "C", "C", "C", "C", "C", "Ti", "Ti", "Ti", "Ti", "Ti", "Ti", "Ti", "Ti", "Ti", "Ti", "Ti", "Ti", "Si", "Si", "Si", "Si", "Si", "Si", "Si", "Si", "Si", "Si", "Si", "Si", "Ti", "Ti", "Ti", "Ti", "Ti", "Ti", "Ti", "Ti", "Ti", "Ti", "Ti", "Ti", "C", "C", "C", "C", "C", "C", "C", "C", "C", "C", "C", "C"], "cartesian_positions_angstrom": [[-1.463, 2.361, -17.72], [0.722, 4.556, -17.72], [1.457, 1.617, -17.722], [3.646, 3.816, -17.717], [-8.742, 9.652, -17.677], [-2.184, 5.291, -17.68], [-4.373, 3.103, -17.666], [-5.821, 8.927, -17.647], [-2.905, 8.2, -17.653], [-5.093, 6.012, -17.647], [-10.922, 7.466, -17.67], [-8.014, 6.739, -17.639], [-0.248, 1.122, -16.456], [-0.969, 4.059, -16.411], [1.942, 3.332, -16.442], [-8.264, 11.338, -16.38], [1.213, 6.241, -16.388], [-10.461, 9.173, -16.372], [-1.676, 6.994, -16.349], [-4.612, 7.694, -16.343], [-5.327, 10.637, -16.328], [-3.861, 4.796, -16.328], [-6.796, 5.534, -16.299], [-7.539, 8.46, -16.296], [0.247, 2.822, -15.424], [-9.989, 10.86, -15.319], [2.425, 5.013, -15.365], [-7.033, 10.162, -15.28], [-2.643, 3.555, -15.296], [-6.307, 7.219, -15.261], [-4.127, 9.37, -15.236], [-0.481, 5.732, -15.29], [-3.341, 6.503, -15.266], [-9.251, 7.986, -15.262], [-5.547, 4.309, -15.225], [-12.179, 8.666, -15.265], [0.805, 4.189, -13.105], [-8.567, 10.82, -13.01], [-0.375, 1.378, -13.094], [-4.822, 6.507, -12.988], [-2.642, 8.376, -12.893], [-2.044, 5.126, -12.926], [-4.23, 2.955, -12.976], [-8.754, 6.545, -12.881], [-10.73, 9.017, -12.882], [-6.55, 10.77, -11.293], [-6.721, 6.593, -11.16], [-2.218, 1.913, -11.156], [-2.046, 4.419, -10.223], [-2.27, 8.538, -10.128], [-10.96, 8.794, -10.131], [2.21, 3.963, -9.954], [-6.562, 8.722, -9.721], [-4.31, 4.357, -8.693], [-0.05, 0.052, -8.483], [0.078, 4.412, -8.497], [-8.864, 8.774, -8.442], [-4.298, 8.713, -8.379], [-0.009, 2.228, -6.936], [-8.743, 6.572, -6.924], [-8.733, 10.966, -6.927], [0.008, 6.616, -6.991], [-4.364, 6.467, -6.972], [-6.555, 10.925, -5.408], [-2.185, 6.555, -5.408], [-6.555, 6.555, -5.408], [2.185, 2.185, -5.408], [-2.185, 2.185, -5.408], [-10.925, 8.74, -3.863], [-6.555, 4.37, -3.863], [-6.555, 8.74, -3.863], [2.185, 4.37, -3.863], [-2.185, 4.37, -3.863], [-4.37, 8.74, -2.318], [0.0, 4.37, -2.318], [-4.37, 4.37, -2.318], [-8.74, 8.74, -2.318], [-8.74, 13.11, -2.318], [-8.74, 6.555, -0.772], [0.0, 6.555, -0.772], [-4.37, 6.555, -0.772], [-8.74, 10.925, -0.772], [0.0, 2.185, -0.772], [-2.185, 6.555, 0.772], [2.185, 2.185, 0.772], [-2.185, 2.185, 0.772], [-6.555, 6.555, 0.772], [-6.555, 10.925, 0.772], [-6.555, 4.37, 2.318], [2.185, 4.37, 2.318], [-2.185, 4.37, 2.318], [-6.555, 8.74, 2.318], [-10.925, 8.74, 2.318], [0.0, 4.37, 3.863], [-8.74, 8.74, 3.863], [-8.74, 13.11, 3.863], [-4.37, 4.37, 3.863], [-4.37, 8.74, 3.863], [0.0, 6.555, 5.408], [-8.74, 10.925, 5.408], [0.0, 2.185, 5.408], [-4.37, 6.555, 5.408], [-8.74, 6.555, 5.408], [2.227, 2.129, 6.942], [-6.511, 6.612, 6.94], [-6.583, 10.906, 6.939], [-2.228, 2.208, 6.933], [-2.195, 6.5, 6.983], [2.14, 4.362, 8.39], [-10.915, 8.672, 8.509], [-2.222, 8.778, 8.42], [-6.504, 8.772, 8.558], [-2.224, 4.303, 8.636], [-0.06, 0.538, 9.873], [0.065, 3.588, 9.974], [-8.693, 8.165, 10.003], [-4.301, 9.498, 9.986], [-4.542, 4.308, 10.095], [-5.212, 6.001, 12.171], [3.129, 3.647, 12.132], [-1.004, 7.069, 12.146], [0.774, 1.737, 12.17], [-6.827, 11.707, 12.201], [-1.981, 2.649, 12.232], [-9.027, 9.462, 12.276], [-3.555, 8.287, 12.258], [-6.288, 8.84, 12.329], [-8.376, 6.652, 12.271], [0.295, 4.552, 12.307], [-6.069, 4.288, 14.51], [-12.6, 8.623, 14.498], [-10.428, 10.804, 14.489], [1.968, 4.993, 14.503], [-6.787, 7.201, 14.524], [-3.862, 6.493, 14.559], [-0.242, 2.821, 14.536], [-3.18, 3.559, 14.528], [-7.494, 10.077, 14.569], [-9.668, 7.907, 14.568], [-0.956, 5.71, 14.546], [-4.594, 9.387, 14.588], [-8.735, 11.316, 15.598], [-4.378, 4.782, 15.614], [-10.915, 9.126, 15.602], [-0.718, 1.112, 15.589], [0.734, 6.226, 15.59], [1.475, 3.301, 15.592], [-2.162, 6.959, 15.615], [-1.47, 4.026, 15.616], [-5.078, 7.676, 15.633], [-7.261, 5.504, 15.635], [-7.987, 8.398, 15.654], [-5.814, 10.593, 15.652], [3.16, 3.79, 16.903], [0.977, 1.607, 16.906], [-2.664, 5.251, 16.926], [-9.219, 9.622, 16.928], [-5.573, 5.979, 16.928], [-1.936, 2.331, 16.915], [-7.035, 11.812, 16.925], [-0.478, 7.438, 16.921], [0.254, 4.515, 16.924], [-3.38, 8.171, 16.942], [-6.302, 8.888, 16.952], [-8.476, 6.709, 16.952], [-6.055, 4.277, 18.203], [-3.146, 3.549, 18.191], [-3.87, 6.465, 18.205], [-0.961, 5.734, 18.189], [1.946, 5.007, 18.189], [-12.625, 8.657, 18.185], [-9.707, 7.926, 18.209], [-0.238, 2.823, 18.193], [-10.438, 10.839, 18.185], [-7.521, 10.11, 18.212], [-4.598, 9.378, 18.223], [-6.784, 7.194, 18.224], [-7.267, 5.491, 19.333], [-4.356, 4.763, 19.32], [-5.082, 7.674, 19.335], [-2.168, 6.948, 19.322], [0.732, 6.226, 19.313], [-0.73, 1.128, 19.31], [-10.93, 9.148, 19.31], [-1.451, 4.042, 19.318], [1.458, 3.312, 19.314], [-8.742, 11.334, 19.307], [-5.825, 10.601, 19.328], [-8.012, 8.416, 19.333], [-3.369, 8.147, 21.374], [-0.503, 7.466, 21.379], [-5.554, 5.937, 21.371], [-2.688, 5.276, 21.379], [0.239, 4.551, 21.375], [3.153, 3.81, 21.366], [-7.089, 11.862, 21.36], [-1.99, 2.377, 21.372], [0.955, 1.609, 21.364], [-9.271, 9.67, 21.358], [-6.315, 8.902, 21.363], [-8.487, 6.699, 21.363], [-7.261, 5.478, 23.406], [-4.356, 4.759, 23.45], [-5.079, 7.665, 23.403], [-2.172, 6.949, 23.444], [0.732, 6.234, 23.449], [-0.732, 1.138, 23.429], [-10.93, 9.15, 23.408], [-1.453, 4.049, 23.443], [1.457, 3.323, 23.425], [-8.745, 11.333, 23.41], [-5.819, 10.592, 23.387], [-8.005, 8.405, 23.392], [-6.054, 4.273, 24.56], [-3.143, 3.553, 24.578], [-3.87, 6.459, 24.556], [-0.96, 5.736, 24.576], [1.948, 5.016, 24.558], [-12.623, 8.66, 24.533], [-9.707, 7.917, 24.496], [-0.236, 2.832, 24.554], [-10.438, 10.846, 24.533], [-7.52, 10.102, 24.497], [-4.6, 9.366, 24.508], [-6.786, 7.183, 24.508]]}}, {"contact_face": "(0001)", "contact_strains_percent": [4.5, -3.9], "area_angstrom2": 114.6, "formula": "C84Al50Sb49Si28Ti127", "electron_barrier_eV": 0.85, "hole_barrier_eV": 0.72, "interface_energy_J_per_m2": -0.28, "rough_electron_barriers_at_the_semiconductors_upper_and_lower_faces_from_the_field_in_its_middle_eV": [0.96, 0.73], "depth_of_the_deepest_atom_whose_bonding_differs_from_the_bulks_angstrom": 4.5, "k_mesh": [4, 2, 1], "largest_force_eV_per_angstrom": 0.109, "relaxation_settled": true, "thickest_mixed_layer_angstrom": 0.6, "contact_atoms": 239, "contact_atoms_over_3.6_angstrom_from_the_semiconductors": 202, "structure_from_the_learned_potential": {"lattice_angstrom": [[4.37, 4.37, 0.0], [-13.11, 13.11, 0.0], [-6.029, 4.58, 48.913]], "species": ["Ti", "Ti", "Ti", "Ti", "Ti", "Ti", "Ti", "Ti", "Ti", "Ti", "Ti", "Ti", "Ti", "Ti", "C", "C", "C", "C", "C", "C", "C", "C", "C", "C", "C", "C", "C", "C", "Ti", "Ti", "Ti", "Ti", "Ti", "Ti", "Ti", "Ti", "Ti", "Ti", "Ti", "Ti", "Ti", "Ti", "Al", "Al", "Al", "Al", "Sb", "Al", "Al", "Sb", "Sb", "Sb", "Sb", "Sb", "Sb", "Ti", "Al", "Al", "Al", "Al", "Al", "Al", "Sb", "Sb", "Sb", "Sb", "Sb", "Sb", "Al", "Al", "Al", "Al", "Al", "Al", "Sb", "Sb", "Sb", "Sb", "Sb", "Sb", "Al", "Al", "Al", "Al", "Al", "Al", "Sb", "Sb", "Sb", "Sb", "Sb", "Sb", "Al", "Al", "Al", "Al", "Al", "Al", "Sb", "Sb", "Sb", "Sb", "Sb", "Sb", "Al", "Al", "Al", "Al", "Al", "Al", "Sb", "Sb", "Sb", "Sb", "Sb", "Sb", "Al", "Al", "Al", "Al", "Al", "Al", "Sb", "Sb", "Sb", "Sb", "Sb", "Sb", "Al", "Al", "Al", "Al", "Sb", "Al", "Al", "Sb", "Sb", "Al", "Sb", "Al", "Sb", "Sb", "Ti", "Ti", "Ti", "Ti", "Ti", "Ti", "Ti", "Ti", "Ti", "Ti", "Ti", "Ti", "Ti", "Ti", "C", "C", "C", "C", "C", "C", "C", "C", "C", "C", "C", "C", "C", "C", "Ti", "Ti", "Ti", "Ti", "Ti", "Ti", "Ti", "Ti", "Ti", "Ti", "Ti", "Ti", "Ti", "Ti", "C", "C", "C", "C", "C", "C", "C", "C", "C", "C", "C", "C", "C", "C", "Ti", "Ti", "Ti", "Ti", "Ti", "Ti", "Ti", "Ti", "Ti", "Ti", "Ti", "Ti", "Ti", "Ti", "Si", "Si", "Si", "Si", "Si", "Si", "Si", "Si", "Si", "Si", "Si", "Si", "Si", "Si", "Ti", "Ti", "Ti", "Ti", "Ti", "Ti", "Ti", "Ti", "Ti", "Ti", "Ti", "Ti", "Ti", "Ti", "C", "C", "C", "C", "C", "C", "C", "C", "C", "C", "C", "C", "C", "C", "Ti", "Ti", "Ti", "Ti", "Ti", "Ti", "Ti", "Ti", "Ti", "Ti", "Ti", "Ti", "Ti", "Ti", "C", "C", "C", "C", "C", "C", "C", "C", "C", "C", "C", "C", "C", "C", "Ti", "Ti", "Ti", "Ti", "Ti", "Ti", "Ti", "Ti", "Ti", "Ti", "Ti", "Ti", "Ti", "Ti", "Si", "Si", "Si", "Si", "Si", "Si", "Si", "Si", "Si", "Si", "Si", "Si", "Si", "Si", "Ti", "Ti", "Ti", "Ti", "Ti", "Ti", "Ti", "Ti", "Ti", "Ti", "Ti", "Ti", "Ti", "Ti", "C", "C", "C", "C", "C", "C", "C", "C", "C", "C", "C", "C", "C", "C"], "cartesian_positions_angstrom": [[-6.26, 8.716, -15.402], [2.79, 2.791, -15.369], [-4.079, 10.892, -15.397], [-3.442, 7.782, -15.394], [-7.506, 14.946, -15.368], [-1.262, 9.959, -15.392], [0.605, 0.601, -15.358], [-9.073, 9.643, -15.369], [-0.015, 3.738, -15.358], [-2.825, 4.667, -15.366], [2.169, 5.921, -15.356], [-0.641, 6.856, -15.366], [-9.692, 12.756, -15.353], [-6.895, 11.819, -15.36], [-4.582, 9.128, -14.123], [-6.769, 6.937, -14.119], [-3.968, 6.014, -14.086], [-1.158, 5.099, -14.072], [-8.651, 16.314, -14.058], [-5.218, 12.224, -14.076], [1.654, 4.164, -14.054], [-10.837, 14.112, -14.049], [-0.527, 1.966, -14.047], [-1.785, 8.21, -14.069], [-7.396, 10.048, -14.065], [1.02, 7.286, -14.053], [-10.211, 10.975, -14.045], [-8.034, 13.15, -14.046], [-9.152, 14.572, -13.032], [-5.094, 7.383, -13.047], [-7.889, 8.264, -13.034], [-11.344, 12.348, -12.999], [-2.926, 9.581, -13.017], [1.157, 2.411, -12.986], [-2.302, 6.45, -12.994], [-1.666, 3.348, -12.982], [-6.353, 13.574, -12.982], [-5.695, 10.444, -13.001], [0.506, 5.541, -12.977], [3.323, 4.586, -12.968], [-0.118, 8.658, -12.969], [-8.523, 11.369, -12.934], [0.086, 3.874, -10.767], [-6.248, 8.755, -10.778], [-8.939, 9.302, -10.745], [-3.562, 8.111, -10.749], [-12.331, 13.842, -10.706], [-2.621, 4.68, -10.695], [-7.705, 14.338, -10.655], [-10.142, 15.858, -10.645], [-5.699, 5.893, -10.645], [-0.831, 6.99, -10.627], [2.162, 6.069, -10.611], [-6.669, 11.701, -10.611], [-10.099, 11.799, -10.453], [-4.048, 10.862, -10.178], [-8.57, 13.077, -8.524], [3.859, 4.393, -8.471], [-0.872, 4.369, -8.435], [-4.951, 8.702, -8.397], [-3.802, 4.347, -8.338], [-7.7, 8.773, -8.368], [-8.67, 10.892, -6.962], [-8.758, 15.296, -6.96], [-4.365, 6.548, -6.927], [-4.316, 10.965, -7.068], [-0.083, 2.207, -6.971], [-0.014, 6.49, -6.952], [-2.185, 10.925, -5.408], [-6.555, 10.925, -5.408], [2.185, 6.555, -5.408], [-2.185, 6.555, -5.408], [-6.555, 15.295, -5.408], [2.185, 2.185, -5.408], [-6.555, 8.74, -3.863], [-6.555, 13.11, -3.863], [-2.185, 4.37, -3.863], [-2.185, 8.74, -3.863], [-10.925, 13.11, -3.863], [2.185, 4.37, -3.863], [0.0, 8.74, -2.318], [-4.37, 8.74, -2.318], [-8.74, 17.48, -2.318], [0.0, 4.37, -2.318], [-4.37, 13.11, -2.318], [-8.74, 13.11, -2.318], [-4.37, 6.555, -0.772], [-4.37, 10.925, -0.772], [0.0, 2.185, -0.772], [0.0, 6.555, -0.772], [-8.74, 10.925, -0.772], [-8.74, 15.295, -0.772], [2.185, 6.555, 0.772], [-2.185, 6.555, 0.772], [-6.555, 15.295, 0.772], [2.185, 2.185, 0.772], [-2.185, 10.925, 0.772], [-6.555, 10.925, 0.772], [-2.185, 4.37, 2.318], [-2.185, 8.74, 2.318], [-10.925, 13.11, 2.318], [2.185, 4.37, 2.318], [-6.555, 8.74, 2.318], [-6.555, 13.11, 2.318], [-8.74, 17.48, 3.863], [0.0, 4.37, 3.863], [-4.37, 13.11, 3.863], [-8.74, 13.11, 3.863], [0.0, 8.74, 3.863], [-4.37, 8.74, 3.863], [0.0, 2.185, 5.408], [0.0, 6.555, 5.408], [-8.74, 10.925, 5.408], [-8.74, 15.295, 5.408], [-4.37, 6.555, 5.408], [-4.37, 10.925, 5.408], [-6.556, 15.242, 6.923], [2.184, 2.164, 7.047], [-2.19, 11.062, 6.936], [-6.542, 10.796, 6.95], [2.204, 6.568, 6.956], [-2.202, 6.604, 6.954], [-2.172, 8.834, 8.396], [-2.479, 4.403, 8.44], [-7.002, 8.745, 8.54], [-6.323, 13.06, 8.425], [-11.262, 12.951, 8.529], [2.432, 4.435, 8.555], [-8.754, 12.863, 9.33], [-0.057, 4.666, 9.371], [-4.592, 8.843, 9.452], [-1.82, 9.054, 11.073], [-8.422, 10.888, 11.135], [-5.989, 13.14, 11.149], [3.259, 4.494, 11.218], [-4.176, 10.844, 11.197], [-0.28, 6.632, 11.199], [-2.684, 4.376, 11.198], [-4.407, 6.818, 11.209], [-11.244, 12.31, 11.256], [-9.255, 14.642, 11.269], [0.075, 2.877, 11.309], [-2.189, 10.855, 13.383], [-7.837, 12.814, 13.444], [-4.381, 8.714, 13.424], [-0.951, 4.647, 13.457], [-10.044, 10.615, 13.472], [-7.227, 9.719, 13.467], [1.272, 6.854, 13.49], [1.852, 3.691, 13.519], [-8.434, 15.96, 13.532], [-1.595, 7.727, 13.502], [-5.049, 11.855, 13.53], [-0.343, 1.485, 13.57], [-10.613, 13.717, 13.575], [-3.78, 5.556, 13.546], [-7.698, 7.911, 14.478], [0.734, 5.076, 14.54], [-2.726, 9.137, 14.522], [-5.536, 10.076, 14.529], [-8.34, 11.022, 14.565], [-2.093, 5.994, 14.558], [0.088, 8.159, 14.558], [1.352, 1.95, 14.6], [-1.447, 2.889, 14.591], [-6.17, 13.224, 14.586], [-4.912, 6.949, 14.568], [-8.945, 14.148, 14.624], [-11.128, 11.96, 14.627], [3.519, 4.124, 14.644], [-6.045, 8.306, 15.814], [-3.853, 10.485, 15.828], [-7.278, 14.555, 15.879], [-8.852, 9.25, 15.853], [-3.246, 7.372, 15.847], [-0.421, 6.415, 15.863], [-6.672, 11.439, 15.861], [-1.067, 9.551, 15.85], [-9.458, 12.364, 15.886], [0.204, 3.314, 15.886], [-2.606, 4.233, 15.869], [2.381, 5.489, 15.89], [-10.09, 15.489, 15.906], [-12.281, 13.292, 15.912], [1.24, 6.848, 17.166], [-0.942, 4.663, 17.163], [-3.756, 5.597, 17.147], [-2.193, 10.906, 17.131], [-1.569, 7.781, 17.147], [-4.377, 8.723, 17.131], [-7.178, 9.657, 17.142], [-9.979, 10.593, 17.176], [-4.99, 11.842, 17.139], [-7.796, 12.778, 17.178], [-10.608, 13.714, 17.196], [-0.316, 1.543, 17.186], [-8.424, 15.901, 17.2], [1.87, 3.728, 17.19], [0.103, 8.213, 18.252], [-2.083, 6.027, 18.25], [-4.888, 6.961, 18.238], [-7.685, 7.895, 18.234], [-2.703, 9.145, 18.24], [-5.501, 10.08, 18.236], [-8.302, 11.011, 18.265], [-11.114, 11.952, 18.287], [-6.117, 13.197, 18.262], [-8.931, 14.137, 18.286], [1.36, 1.968, 18.286], [-1.455, 2.906, 18.271], [3.544, 4.155, 18.293], [0.729, 5.093, 18.274], [-2.564, 4.305, 20.286], [-0.382, 6.49, 20.286], [-3.19, 7.42, 20.277], [-5.99, 8.352, 20.275], [-1.003, 9.61, 20.277], [-3.806, 10.54, 20.275], [-6.594, 11.463, 20.285], [-9.406, 12.401, 20.297], [-8.783, 9.274, 20.285], [-7.22, 14.584, 20.296], [-10.044, 15.531, 20.301], [0.246, 3.365, 20.295], [-12.225, 13.35, 20.301], [2.433, 5.556, 20.296], [0.104, 8.214, 22.308], [-2.082, 6.029, 22.308], [-4.888, 6.962, 22.307], [-7.693, 7.895, 22.309], [-2.703, 9.147, 22.305], [-5.508, 10.08, 22.309], [-8.316, 11.015, 22.309], [-11.127, 11.954, 22.311], [-6.13, 13.2, 22.31], [-8.942, 14.139, 22.311], [1.355, 1.969, 22.313], [-1.457, 2.908, 22.312], [3.54, 4.154, 22.311], [0.728, 5.093, 22.31], [1.238, 6.852, 23.414], [-0.946, 4.667, 23.414], [-3.755, 5.602, 23.412], [-2.19, 10.905, 23.412], [-1.57, 7.787, 23.412], [-4.375, 8.72, 23.412], [-7.182, 9.654, 23.413], [-9.991, 10.591, 23.413], [-4.997, 11.839, 23.413], [-7.806, 12.776, 23.413], [-10.618, 13.715, 23.414], [-0.321, 1.544, 23.415], [-8.433, 15.901, 23.414], [1.865, 3.73, 23.414], [-2.616, 4.249, 24.704], [-0.43, 6.434, 24.704], [-3.238, 7.369, 24.704], [-6.044, 8.302, 24.704], [-1.053, 9.553, 24.704], [-3.859, 10.487, 24.704], [-6.667, 11.423, 24.704], [-9.477, 12.36, 24.704], [-8.852, 9.238, 24.704], [-7.292, 14.545, 24.703], [-10.104, 15.484, 24.704], [0.194, 3.312, 24.704], [-12.289, 13.299, 24.704], [2.379, 5.497, 24.704], [0.086, 8.2, 25.999], [-2.099, 6.015, 25.998], [-4.905, 6.949, 25.999], [-7.712, 7.884, 25.997], [-2.72, 9.134, 25.999], [-5.527, 10.069, 25.997], [-8.336, 11.005, 25.996], [-11.147, 11.943, 25.996], [-6.152, 13.19, 25.996], [-8.962, 14.128, 25.996], [1.336, 1.956, 25.997], [-1.475, 2.894, 25.997], [3.521, 4.141, 25.996], [0.71, 5.079, 25.997], [1.219, 6.841, 27.1], [-0.966, 4.656, 27.099], [-3.773, 5.591, 27.102], [-2.21, 10.896, 27.102], [-1.588, 7.776, 27.103], [-4.395, 8.711, 27.102], [-7.202, 9.646, 27.098], [-10.012, 10.582, 27.097], [-5.017, 11.831, 27.098], [-7.827, 12.768, 27.098], [-10.639, 13.706, 27.099], [-0.341, 1.534, 27.099], [-8.454, 15.891, 27.097], [1.844, 3.719, 27.098], [-2.667, 4.191, 29.131], [-0.484, 6.372, 29.131], [-3.29, 7.308, 29.133], [-6.094, 8.245, 29.13], [-1.102, 9.496, 29.133], [-3.909, 10.432, 29.13], [-6.712, 11.36, 29.124], [-9.528, 12.298, 29.117], [-8.898, 9.177, 29.124], [-7.341, 14.488, 29.118], [-10.162, 15.433, 29.117], [0.134, 3.26, 29.124], [-12.349, 13.243, 29.117], [2.317, 5.441, 29.124], [1.218, 6.834, 31.156], [-0.968, 4.648, 31.16], [-3.772, 5.586, 31.164], [-2.208, 10.897, 31.161], [-1.587, 7.772, 31.161], [-4.393, 8.712, 31.16], [-7.197, 9.647, 31.152], [-10.006, 10.58, 31.138], [-5.012, 11.831, 31.153], [-7.821, 12.765, 31.135], [-10.637, 13.702, 31.127], [-0.345, 1.527, 31.14], [-8.453, 15.887, 31.131], [1.84, 3.713, 31.144], [0.087, 8.189, 32.263], [-2.098, 6.005, 32.264], [-4.906, 6.949, 32.263], [-7.711, 7.888, 32.26], [-2.721, 9.135, 32.263], [-5.525, 10.074, 32.259], [-8.333, 11.006, 32.242], [-11.145, 11.939, 32.229], [-6.148, 13.19, 32.243], [-8.961, 14.122, 32.227], [1.332, 1.946, 32.234], [-1.477, 2.878, 32.257], [3.518, 4.132, 32.236], [0.708, 5.064, 32.257]]}, "structure_relaxed_in_r2scan": {"lattice_angstrom": [[4.37, 4.37, 0.0], [-13.11, 13.11, 0.0], [-6.041, 4.601, 48.931]], "species": ["Ti", "Ti", "Ti", "Ti", "Ti", "Ti", "Ti", "Ti", "Ti", "Ti", "Ti", "Ti", "Ti", "Ti", "C", "C", "C", "C", "C", "C", "C", "C", "C", "C", "C", "C", "C", "C", "Ti", "Ti", "Ti", "Ti", "Ti", "Ti", "Ti", "Ti", "Ti", "Ti", "Ti", "Ti", "Ti", "Ti", "Al", "Al", "Al", "Al", "Sb", "Al", "Al", "Sb", "Sb", "Sb", "Sb", "Sb", "Sb", "Ti", "Al", "Al", "Al", "Al", "Al", "Al", "Sb", "Sb", "Sb", "Sb", "Sb", "Sb", "Al", "Al", "Al", "Al", "Al", "Al", "Sb", "Sb", "Sb", "Sb", "Sb", "Sb", "Al", "Al", "Al", "Al", "Al", "Al", "Sb", "Sb", "Sb", "Sb", "Sb", "Sb", "Al", "Al", "Al", "Al", "Al", "Al", "Sb", "Sb", "Sb", "Sb", "Sb", "Sb", "Al", "Al", "Al", "Al", "Al", "Al", "Sb", "Sb", "Sb", "Sb", "Sb", "Sb", "Al", "Al", "Al", "Al", "Al", "Al", "Sb", "Sb", "Sb", "Sb", "Sb", "Sb", "Al", "Al", "Al", "Al", "Sb", "Al", "Al", "Sb", "Sb", "Al", "Sb", "Al", "Sb", "Sb", "Ti", "Ti", "Ti", "Ti", "Ti", "Ti", "Ti", "Ti", "Ti", "Ti", "Ti", "Ti", "Ti", "Ti", "C", "C", "C", "C", "C", "C", "C", "C", "C", "C", "C", "C", "C", "C", "Ti", "Ti", "Ti", "Ti", "Ti", "Ti", "Ti", "Ti", "Ti", "Ti", "Ti", "Ti", "Ti", "Ti", "C", "C", "C", "C", "C", "C", "C", "C", "C", "C", "C", "C", "C", "C", "Ti", "Ti", "Ti", "Ti", "Ti", "Ti", "Ti", "Ti", "Ti", "Ti", "Ti", "Ti", "Ti", "Ti", "Si", "Si", "Si", "Si", "Si", "Si", "Si", "Si", "Si", "Si", "Si", "Si", "Si", "Si", "Ti", "Ti", "Ti", "Ti", "Ti", "Ti", "Ti", "Ti", "Ti", "Ti", "Ti", "Ti", "Ti", "Ti", "C", "C", "C", "C", "C", "C", "C", "C", "C", "C", "C", "C", "C", "C", "Ti", "Ti", "Ti", "Ti", "Ti", "Ti", "Ti", "Ti", "Ti", "Ti", "Ti", "Ti", "Ti", "Ti", "C", "C", "C", "C", "C", "C", "C", "C", "C", "C", "C", "C", "C", "C", "Ti", "Ti", "Ti", "Ti", "Ti", "Ti", "Ti", "Ti", "Ti", "Ti", "Ti", "Ti", "Ti", "Ti", "Si", "Si", "Si", "Si", "Si", "Si", "Si", "Si", "Si", "Si", "Si", "Si", "Si", "Si", "Ti", "Ti", "Ti", "Ti", "Ti", "Ti", "Ti", "Ti", "Ti", "Ti", "Ti", "Ti", "Ti", "Ti", "C", "C", "C", "C", "C", "C", "C", "C", "C", "C", "C", "C", "C", "C"], "cartesian_positions_angstrom": [[-6.238, 8.682, -15.43], [2.816, 2.755, -15.382], [-4.056, 10.859, -15.421], [-3.42, 7.755, -15.424], [-7.482, 14.915, -15.395], [-1.236, 9.935, -15.424], [0.627, 0.566, -15.373], [-9.048, 9.609, -15.398], [0.014, 3.702, -15.385], [-2.802, 4.637, -15.396], [2.196, 5.887, -15.379], [-0.62, 6.823, -15.391], [-9.673, 12.715, -15.378], [-6.866, 11.776, -15.39], [-4.557, 9.092, -14.143], [-6.751, 6.903, -14.131], [-3.956, 5.986, -14.104], [-1.143, 5.068, -14.094], [-8.63, 16.263, -14.075], [-5.198, 12.18, -14.111], [1.674, 4.129, -14.079], [-10.815, 14.07, -14.056], [-0.509, 1.94, -14.072], [-1.759, 8.175, -14.1], [-7.372, 10.009, -14.1], [1.046, 7.252, -14.082], [-10.189, 10.936, -14.071], [-8.005, 13.102, -14.074], [-9.108, 14.491, -13.046], [-5.076, 7.359, -13.075], [-7.882, 8.229, -13.05], [-11.328, 12.284, -13.008], [-2.895, 9.545, -13.058], [1.183, 2.374, -13.008], [-2.294, 6.416, -13.016], [-1.643, 3.314, -13.018], [-6.32, 13.521, -13.026], [-5.673, 10.387, -13.011], [0.53, 5.501, -13.022], [3.348, 4.545, -12.999], [-0.096, 8.616, -13.019], [-8.502, 11.326, -12.973], [0.13, 3.869, -10.817], [-6.266, 8.692, -10.816], [-8.912, 9.297, -10.79], [-3.599, 8.133, -10.814], [-12.335, 13.88, -10.733], [-2.558, 4.63, -10.675], [-7.585, 14.334, -10.672], [-9.996, 15.824, -10.724], [-5.657, 5.886, -10.667], [-0.853, 6.971, -10.694], [2.159, 6.03, -10.663], [-6.598, 11.677, -10.669], [-10.01, 11.863, -10.501], [-4.023, 10.905, -10.224], [-8.459, 13.098, -8.547], [3.891, 4.384, -8.473], [-0.571, 4.403, -8.451], [-4.912, 8.721, -8.439], [-4.078, 4.403, -8.554], [-7.739, 8.754, -8.41], [-8.657, 10.901, -6.984], [-8.772, 15.291, -6.956], [-4.376, 6.547, -6.939], [-4.325, 10.965, -7.038], [-0.078, 2.201, -6.958], [-0.015, 6.58, -6.958], [-2.185, 10.925, -5.408], [-6.555, 10.925, -5.408], [2.185, 6.555, -5.408], [-2.185, 6.555, -5.408], [-6.555, 15.295, -5.408], [2.185, 2.185, -5.408], [-6.555, 8.74, -3.863], [-6.555, 13.11, -3.863], [-2.185, 4.37, -3.863], [-2.185, 8.74, -3.863], [-10.925, 13.11, -3.863], [2.185, 4.37, -3.863], [0.0, 8.74, -2.318], [-4.37, 8.74, -2.318], [-8.74, 17.48, -2.318], [0.0, 4.37, -2.318], [-4.37, 13.11, -2.318], [-8.74, 13.11, -2.318], [-4.37, 6.555, -0.772], [-4.37, 10.925, -0.772], [0.0, 2.185, -0.772], [0.0, 6.555, -0.772], [-8.74, 10.925, -0.772], [-8.74, 15.295, -0.772], [2.185, 6.555, 0.772], [-2.185, 6.555, 0.772], [-6.555, 15.295, 0.772], [2.185, 2.185, 0.772], [-2.185, 10.925, 0.772], [-6.555, 10.925, 0.772], [-2.185, 4.37, 2.318], [-2.185, 8.74, 2.318], [-10.925, 13.11, 2.318], [2.185, 4.37, 2.318], [-6.555, 8.74, 2.318], [-6.555, 13.11, 2.318], [-8.74, 17.48, 3.863], [0.0, 4.37, 3.863], [-4.37, 13.11, 3.863], [-8.74, 13.11, 3.863], [0.0, 8.74, 3.863], [-4.37, 8.74, 3.863], [0.0, 2.185, 5.408], [0.0, 6.555, 5.408], [-8.74, 10.925, 5.408], [-8.74, 15.295, 5.408], [-4.37, 6.555, 5.408], [-4.37, 10.925, 5.408], [-6.568, 15.243, 6.953], [2.183, 2.165, 7.045], [-2.185, 11.074, 6.923], [-6.544, 10.793, 6.956], [2.194, 6.607, 6.933], [-2.203, 6.621, 6.961], [-2.145, 8.852, 8.418], [-2.538, 4.414, 8.453], [-7.027, 8.732, 8.536], [-6.375, 13.044, 8.454], [-11.228, 12.995, 8.545], [2.389, 4.489, 8.52], [-8.763, 12.813, 9.459], [-0.101, 4.649, 9.346], [-4.595, 8.834, 9.391], [-1.877, 9.105, 11.113], [-8.434, 10.826, 11.222], [-6.08, 13.114, 11.184], [2.792, 4.764, 11.235], [-4.274, 10.742, 11.25], [-0.322, 6.605, 11.212], [-2.644, 4.37, 11.202], [-4.43, 6.876, 11.244], [-11.718, 12.824, 11.279], [-9.189, 14.64, 11.343], [0.279, 2.904, 11.303], [-2.172, 10.855, 13.431], [-7.81, 12.786, 13.501], [-4.372, 8.702, 13.477], [-0.936, 4.627, 13.47], [-10.005, 10.586, 13.525], [-7.16, 9.69, 13.48], [1.282, 6.82, 13.492], [1.871, 3.683, 13.552], [-8.409, 15.93, 13.578], [-1.591, 7.723, 13.499], [-5.024, 11.848, 13.547], [-0.309, 1.463, 13.534], [-10.585, 13.7, 13.605], [-3.768, 5.546, 13.538], [-7.676, 7.896, 14.495], [0.739, 5.062, 14.557], [-2.708, 9.125, 14.546], [-5.502, 10.069, 14.571], [-8.312, 11.0, 14.586], [-2.079, 5.98, 14.554], [0.103, 8.146, 14.544], [1.367, 1.928, 14.602], [-1.425, 2.867, 14.567], [-6.142, 13.208, 14.603], [-4.887, 6.921, 14.583], [-8.919, 14.13, 14.647], [-11.104, 11.945, 14.625], [3.544, 4.114, 14.629], [-6.022, 8.279, 15.852], [-3.835, 10.466, 15.862], [-7.263, 14.536, 15.909], [-8.828, 9.234, 15.879], [-3.229, 7.338, 15.867], [-0.409, 6.4, 15.865], [-6.65, 11.412, 15.889], [-1.045, 9.526, 15.868], [-9.442, 12.344, 15.916], [0.211, 3.292, 15.886], [-2.592, 4.214, 15.875], [2.398, 5.474, 15.893], [-10.074, 15.471, 15.924], [-12.267, 13.28, 15.931], [1.252, 6.822, 17.148], [-0.933, 4.638, 17.147], [-3.742, 5.569, 17.139], [-2.175, 10.88, 17.134], [-1.557, 7.757, 17.137], [-4.363, 8.694, 17.135], [-7.161, 9.634, 17.149], [-9.966, 10.573, 17.177], [-4.976, 11.819, 17.147], [-7.783, 12.754, 17.182], [-10.596, 13.694, 17.194], [-0.306, 1.522, 17.17], [-8.414, 15.882, 17.196], [1.878, 3.708, 17.175], [0.115, 8.181, 18.24], [-2.069, 5.998, 18.24], [-4.872, 6.93, 18.24], [-7.674, 7.866, 18.235], [-2.688, 9.114, 18.238], [-5.488, 10.05, 18.242], [-8.291, 10.986, 18.274], [-11.105, 11.926, 18.282], [-6.104, 13.17, 18.263], [-8.919, 14.115, 18.284], [1.368, 1.945, 18.271], [-1.447, 2.883, 18.254], [3.551, 4.13, 18.282], [0.737, 5.065, 18.254], [-2.554, 4.265, 20.29], [-0.374, 6.452, 20.294], [-3.167, 7.381, 20.29], [-5.978, 8.309, 20.29], [-0.983, 9.556, 20.286], [-3.789, 10.504, 20.29], [-6.58, 11.431, 20.299], [-9.4, 12.369, 20.309], [-8.786, 9.235, 20.3], [-7.199, 14.544, 20.309], [-10.048, 15.5, 20.307], [0.257, 3.33, 20.303], [-12.219, 13.321, 20.309], [2.442, 5.519, 20.302], [0.12, 8.182, 22.32], [-2.066, 5.997, 22.32], [-4.872, 6.93, 22.318], [-7.678, 7.867, 22.321], [-2.687, 9.116, 22.318], [-5.492, 10.051, 22.32], [-8.301, 10.988, 22.319], [-11.112, 11.927, 22.322], [-6.115, 13.171, 22.326], [-8.927, 14.112, 22.322], [1.368, 1.94, 22.324], [-1.442, 2.877, 22.321], [3.553, 4.126, 22.321], [0.743, 5.062, 22.32], [1.252, 6.83, 23.43], [-0.933, 4.645, 23.431], [-3.742, 5.579, 23.43], [-2.177, 10.884, 23.43], [-1.556, 7.765, 23.43], [-4.362, 8.698, 23.43], [-7.169, 9.635, 23.43], [-9.979, 10.572, 23.431], [-4.984, 11.818, 23.433], [-7.795, 12.757, 23.431], [-10.606, 13.696, 23.431], [-0.309, 1.524, 23.432], [-8.421, 15.88, 23.428], [1.877, 3.709, 23.431], [-2.601, 4.231, 24.712], [-0.415, 6.416, 24.712], [-3.223, 7.352, 24.713], [-6.029, 8.286, 24.712], [-1.038, 9.537, 24.713], [-3.844, 10.471, 24.713], [-6.653, 11.407, 24.712], [-9.462, 12.346, 24.712], [-8.837, 9.224, 24.712], [-7.277, 14.531, 24.713], [-10.09, 15.469, 24.71], [0.208, 3.296, 24.711], [-12.275, 13.284, 24.711], [2.393, 5.481, 24.712], [0.102, 8.189, 25.995], [-2.083, 6.004, 25.994], [-4.89, 6.94, 25.997], [-7.696, 7.874, 25.994], [-2.705, 9.124, 25.996], [-5.51, 10.06, 25.994], [-8.32, 10.996, 25.993], [-11.131, 11.934, 25.993], [-6.134, 13.182, 25.994], [-8.947, 14.119, 25.992], [1.352, 1.946, 25.994], [-1.46, 2.884, 25.994], [3.537, 4.133, 25.992], [0.725, 5.07, 25.993], [1.234, 6.838, 27.108], [-0.951, 4.652, 27.104], [-3.759, 5.587, 27.106], [-2.195, 10.893, 27.109], [-1.573, 7.772, 27.107], [-4.38, 8.708, 27.11], [-7.186, 9.644, 27.105], [-9.996, 10.58, 27.105], [-5.003, 11.829, 27.105], [-7.812, 12.766, 27.103], [-10.624, 13.704, 27.102], [-0.327, 1.532, 27.101], [-8.44, 15.888, 27.1], [1.859, 3.716, 27.1], [-2.656, 4.213, 29.13], [-0.478, 6.383, 29.132], [-3.27, 7.316, 29.133], [-6.087, 8.259, 29.131], [-1.089, 9.504, 29.134], [-3.898, 10.447, 29.13], [-6.702, 11.372, 29.122], [-9.506, 12.313, 29.117], [-8.874, 9.188, 29.124], [-7.33, 14.503, 29.115], [-10.147, 15.446, 29.115], [0.153, 3.273, 29.121], [-12.34, 13.26, 29.114], [2.332, 5.452, 29.121], [1.229, 6.832, 31.158], [-0.957, 4.644, 31.167], [-3.76, 5.582, 31.182], [-2.192, 10.89, 31.173], [-1.575, 7.769, 31.175], [-4.377, 8.707, 31.169], [-7.182, 9.645, 31.159], [-9.991, 10.578, 31.143], [-4.999, 11.83, 31.162], [-7.807, 12.764, 31.143], [-10.624, 13.698, 31.133], [-0.331, 1.526, 31.147], [-8.442, 15.887, 31.138], [1.852, 3.711, 31.151], [0.098, 8.183, 32.279], [-2.086, 5.998, 32.281], [-4.89, 6.944, 32.28], [-7.697, 7.882, 32.27], [-2.705, 9.128, 32.28], [-5.509, 10.07, 32.27], [-8.319, 11.001, 32.251], [-11.131, 11.936, 32.236], [-6.133, 13.187, 32.25], [-8.947, 14.12, 32.236], [1.347, 1.942, 32.244], [-1.467, 2.872, 32.265], [3.532, 4.128, 32.243], [0.721, 5.059, 32.264]]}}], "notes_on_the_results": {"notes": ["a negative interface energy may mean that the two crystals gain by reacting, or may come from where a free chemical potential was put in its range. The barrier is that of the arrangements found, and another search could give a different one", "the search could add or remove atoms at the chemical potentials given, as if from a reservoir, and the interface energy includes what that gained; had the two crystals been their only source, with pure elements left over, the same cells would give 1.65 J/m², or less if those elements reacted in turn"]}, "run_times": ["structure search with the learned potential PET-MAD, 3 runs (225 to 338 atoms): 1,726 to 2,066 s each on 16 vCPUs (AMD EPYC).", "r²SCAN relaxation in our DFT code (225 atoms): 795 s on 16 vCPUs (AMD EPYC).", "r²SCAN single point in our DFT code (225 atoms): 450 s on 60 vCPUs (AMD EPYC).", "r²SCAN relaxation in our DFT code (338 atoms): 1,049 s on 60 vCPUs (Intel Xeon).", "r²SCAN single point in our DFT code (338 atoms): 506 s on 60 vCPUs (AMD EPYC)."]}